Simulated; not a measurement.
{"formula": "CoGe2", "space_group": "I4/mcm", "property": "magnetic ground state among collinear orders", "method": {"name": "r²SCAN", "program": "dft", "known_error": "On metals of V to Ni other than oxides and halides in our tests, it told rightly whether a magnet has a net moment or is an antiferromagnet in 82 of 96, made strong magnets' net moments 14% too large on average, and gave moments to 13 of 22 that have no magnetic order. Its competing phases and elements may have used any of our builds. Put on one zero, their energies agreed within 0.13 meV per atom in nine of ten, but about one magnetic run in fifty ended in another state."}, "notes": ["The moments are spins alone, and a site's is that within a sphere whose radius is about 0.4 of its atom's shortest bond.", "r²SCAN puts the magnetic metals Cr, Fe and Co too low in energy beside many of their compounds, so one that has been made can seem unstable, most of all where that element is among its competing phases.", "Plain r²SCAN's moments in the antiferromagnetic metals that we tested were about right where the measured ones are large, but 1 to 2 μB too high where those are about 2 μB or less. Plain r²SCAN also gives moments, small or large, to many metals that have no magnetic order."], "caution": "Some of these results are doubtful; see the notes after them.", "structure": {"cell": {"a": 5.712, "c": 5.04}, "sites": [["Co", "4a", 0, 0, 0.25], ["Ge", "8h", 0.1594, 0.6594, 0]], "relaxed_in": "r²SCAN", "starting_structure": "a calculated one from the Alexandria database"}, "values": {"magnetic_order": "antiferromagnetic", "kind_of_order_is_decided_in_this_method": false, "net_moment_μB_per_formula_unit": 0.0, "site_moments_μB": {"Co": [0.28, -0.28]}, "list_of_orders": [{"order": "the ground state's order (spins opposed in all of the Co–Co pairs at 4.04 Å)", "energy_meV_per_magnetic_atom": -2.3}, {"order": "no moments", "energy_meV_per_magnetic_atom": 0}]}, "ground_state": {"method": "r²SCAN", "program": "dft", "energy_above_hull_meV_per_atom": 130}, "notes_on_the_results": {"notes": ["By their coarse meshes of k-points, the list's energies can be several meV off.", "Another structure of this formula, one from the Materials Project in space group Cmce, lies 71 meV per atom below the crystal.", "The magnetic order is undecided, since the lowest states are too close to rank with confidence. The values are for one of them. Spins are parallel out to 2.52 Å, and opposed in all of the Co–Co pairs at 4.04 Å and in all at 4.76 Å. The spins form alternating (100) layers, 2.9 Å apart. DFT often gives a metal weak moments that the real one lacks, so this one's may not be real.", "This is the lowest state found from eight collinear starts. The list's distances and energies, per Co, are from rougher runs with fewer k-points, on the structure relaxed from parallel spins. With the two compared states relaxed and with the full k-points, this state lies 1.5 meV per Co below the state without moments."]}}